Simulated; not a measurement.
{"material": "amorphous Ta₀.₉Zr₀.₁O₁.₄₉N₀.₆₄ on GaN", "family": "amorphous insulators on GaN and silicon carbide", "design": {"channel": "GaN", "host": "Ta", "guest": "Zr", "share": 0.1, "nitrogen": 0.3}, "what": "one periodic stack of amorphous Ta₀.₉Zr₀.₁O₁.₄₉N₀.₆₄ and GaN(0001), with two interfaces", "formula": "Ga120Ta29Zr3H18N143O53", "method": "Quenched from the melt with the learned potential PET-MAD, and partly relaxed in r²SCAN with the channel's inner planes held. The barriers use this stack's line-up, HSE06 edges for the channel, and dielectric-dependent PBE0 edges for the vibrating glass. The channel is two mirrored halves, whose backs are capped with hydrogen and face each other across a gap.", "check_against_measurements": {"summary": "Barriers for holes were compared with 18 photoemission values from three groups, mostly of simple oxides on GaN. A change of insulator within one group's values was 0.63 eV off, against 1.03 eV for predicting no change, but among the metal oxides alone it was hardly better than predicting no change. Barriers for electrons failed the same check (1.6 eV off, no better than no change), and oxynitrides, the interface's own dipole and the other properties are unchecked.", "properties": {"barrier for holes": {"bar": "missed, with an error in a change of 0.63 eV, where 0.5 was allowed and predicting no change gives 1.03", "least_change_taken_as_resolved": "0.65 eV"}}, "failed": {"barrier for electrons": "an error in a change of 1.63 eV, against a bar of 0.50 and 1.60 for predicting no change"}}, "known_limit": "Against 12 measured cases on GaN and SiC, ten of this method's conduction edges were within about 0.8 eV, as often high as low. MgO's was about 3 eV too low, and that of an oxide of Al and Ti 1.5 eV too high. So a change in the barrier for electrons between insulators was no better than predicting none.", "caveats": ["By our own rule, a cell is partly crystallised if its cations' strongest Bragg peak is over half a perfect crystal's. Glassy ones have 0.15 to 0.4 of it, and some lie between.", "The hybrid's gaps of these glasses can miss those of real films by about 2 eV either way. Silica's is 9.9 eV against a measured 8.9 (Afanas'ev and Stesmans, 2000), and MgO's barriers on GaN are 2.3 eV for holes and 0.1 for electrons, against a measured 1.2 and 2.8 (Supardan and colleagues, 2019)."], "against_photoemission": "This very pair wasn't compared. In the check's Ta₂O₅ on GaN, the insulator's conduction edge over the channel's valence edge is 0.78 eV above one group's measured value, and the barrier for holes is 0.44 eV above one group's measured value. Nitrogen moves the valence edge, and this design may miss by another amount.", "quench_ps": 13.8, "partly_crystallised": false, "strongest_bragg_peak_of_the_cations": 0.257, "barriers_ev": {"electrons": 0.414, "holes": 0.262}, "r2scan_gap_at_one_k_point_ev": 1.885, "largest_force_left_ev_angstrom": 0.676, "structure_from_learned_potential": {"lattice_angstrom": [[9.567, 5.524, 0.0], [-9.567, 5.524, 0.0], [0.0, 0.0, 44.29]], "sites_fractional": [["Ga", 0.006, 0.5045, 0.6318], ["Ga", 0.1699, 0.8339, 0.6298], ["Ga", 0.0003, 0.006, 0.6342], ["Ga", 0.1677, 0.3338, 0.6338], ["Ga", 0.3392, 0.6674, 0.6346], ["Ga", 0.3369, 0.1666, 0.6335], ["Ga", 0.5014, 0.4962, 0.6338], ["Ga", 0.6693, 0.8356, 0.6328], ["Ga", 0.5004, 0.998, 0.6336], ["Ga", 0.6725, 0.3353, 0.6349], ["Ga", 0.8364, 0.6701, 0.6329], ["Ga", 0.8355, 0.169, 0.6328], ["N", 0.1729, 0.6679, 0.6182], ["N", 0.3362, 0.0011, 0.6184], ["N", 0.1709, 0.1681, 0.6196], ["N", 0.3359, 0.4988, 0.6187], ["N", 0.5019, 0.8346, 0.6184], ["N", 0.5048, 0.332, 0.6188], ["N", 0.6678, 0.6656, 0.6198], ["N", 0.8347, 0.0027, 0.6181], ["N", 0.6658, 0.1662, 0.6196], ["N", 0.8363, 0.5029, 0.619], ["N", 0.0022, 0.8386, 0.6191], ["N", 0.0043, 0.337, 0.6181], ["Ga", 0.1681, 0.6662, 0.5744], ["Ga", 0.3347, 0.001, 0.5745], ["Ga", 0.1674, 0.1671, 0.5753], ["Ga", 0.3335, 0.4997, 0.5752], ["Ga", 0.4999, 0.8333, 0.5749], ["Ga", 0.5007, 0.3332, 0.5751], ["Ga", 0.6661, 0.6661, 0.5752], ["Ga", 0.8335, 0.0004, 0.5747], ["Ga", 0.6663, 0.1666, 0.5753], ["Ga", 0.8332, 0.4999, 0.5749], ["Ga", 0.9998, 0.8346, 0.5748], ["Ga", 0.0011, 0.3338, 0.5746], ["N", 0.0, 0.5, 0.5604], ["N", 0.1667, 0.8333, 0.5604], ["N", 0.0, 0.0, 0.5604], ["N", 0.1667, 0.3333, 0.5604], ["N", 0.3333, 0.6667, 0.5604], ["N", 0.3333, 0.1667, 0.5604], ["N", 0.5, 0.5, 0.5604], ["N", 0.6667, 0.8333, 0.5604], ["N", 0.5, 0.0, 0.5604], ["N", 0.6667, 0.3333, 0.5604], ["N", 0.8333, 0.6667, 0.5604], ["N", 0.8333, 0.1667, 0.5604], ["Ga", 0.0, 0.5, 0.5162], ["Ga", 0.1667, 0.8333, 0.5162], ["Ga", 0.0, 0.0, 0.5162], ["Ga", 0.1667, 0.3333, 0.5162], ["Ga", 0.3333, 0.6667, 0.5162], ["Ga", 0.3333, 0.1667, 0.5162], ["Ga", 0.5, 0.5, 0.5162], ["Ga", 0.6667, 0.8333, 0.5162], ["Ga", 0.5, 0.0, 0.5162], ["Ga", 0.6667, 0.3333, 0.5162], ["Ga", 0.8333, 0.6667, 0.5162], ["Ga", 0.8333, 0.1667, 0.5162], ["N", 0.1667, 0.6667, 0.5018], ["N", 0.3333, 1.0, 0.5018], ["N", 0.1667, 0.1667, 0.5018], ["N", 0.3333, 0.5, 0.5018], ["N", 0.5, 0.8333, 0.5018], ["N", 0.5, 0.3333, 0.5018], ["N", 0.6667, 0.6667, 0.5018], ["N", 0.8333, 1.0, 0.5018], ["N", 0.6667, 0.1667, 0.5018], ["N", 0.8333, 0.5, 0.5018], ["N", 0.0, 0.8333, 0.5018], ["N", 1.0, 0.3333, 0.5018], ["Ga", 0.1667, 0.6667, 0.4576], ["Ga", 0.3333, 1.0, 0.4576], ["Ga", 0.1667, 0.1667, 0.4576], ["Ga", 0.3333, 0.5, 0.4576], ["Ga", 0.5, 0.8333, 0.4576], ["Ga", 0.5, 0.3333, 0.4576], ["Ga", 0.6667, 0.6667, 0.4576], ["Ga", 0.8333, 1.0, 0.4576], ["Ga", 0.6667, 0.1667, 0.4576], ["Ga", 0.8333, 0.5, 0.4576], ["Ga", 0.0, 0.8333, 0.4576], ["Ga", 1.0, 0.3333, 0.4576], ["N", 0.0, 0.5, 0.4431], ["N", 0.1667, 0.8333, 0.4431], ["N", 0.0, 0.0, 0.4431], ["N", 0.1667, 0.3333, 0.4431], ["N", 0.3333, 0.6667, 0.4431], ["N", 0.3333, 0.1667, 0.4431], ["N", 0.5, 0.5, 0.4431], ["N", 0.6667, 0.8333, 0.4431], ["N", 0.5, 0.0, 0.4431], ["N", 0.6667, 0.3333, 0.4431], ["N", 0.8333, 0.6667, 0.4431], ["N", 0.8333, 0.1667, 0.4431], ["Ga", 0.0, 0.5, 0.3989], ["Ga", 0.1667, 0.8333, 0.3989], ["Ga", 0.0, 0.0, 0.3989], ["Ga", 0.1667, 0.3333, 0.3989], ["Ga", 0.3333, 0.6667, 0.3989], ["Ga", 0.3333, 0.1667, 0.3989], ["Ga", 0.5, 0.5, 0.3989], ["Ga", 0.6667, 0.8333, 0.3989], ["Ga", 0.5, 0.0, 0.3989], ["Ga", 0.6667, 0.3333, 0.3989], ["Ga", 0.8333, 0.6667, 0.3989], ["Ga", 0.8333, 0.1667, 0.3989], ["N", 0.1667, 0.6667, 0.3845], ["N", 0.3333, 1.0, 0.3845], ["N", 0.1667, 0.1667, 0.3845], ["N", 0.3333, 0.5, 0.3845], ["N", 0.5, 0.8333, 0.3845], ["N", 0.5, 0.3333, 0.3845], ["N", 0.6667, 0.6667, 0.3845], ["N", 0.8333, 1.0, 0.3845], ["N", 0.6667, 0.1667, 0.3845], ["N", 0.8333, 0.5, 0.3845], ["N", 0.0, 0.8333, 0.3845], ["N", 1.0, 0.3333, 0.3845], ["H", 0.3333, 1.0, 0.3615], ["H", 0.1667, 0.1667, 0.3615], ["H", 0.3333, 0.5, 0.3615], ["H", 0.5, 0.8333, 0.3615], ["H", 0.6667, 0.6667, 0.3615], ["H", 0.6667, 0.1667, 0.3615], ["H", 0.8333, 0.5, 0.3615], ["H", 0.0, 0.8333, 0.3615], ["H", 1.0, 0.3333, 0.3615], ["Ga", 0.9934, 0.5018, 0.0006], ["Ga", 0.1603, 0.8323, 0.9982], ["Ga", 0.9962, 0.0013, 0.0029], ["Ga", 0.1647, 0.3362, 0.0033], ["Ga", 0.3278, 0.6677, 0.0005], ["Ga", 0.3322, 0.167, 0.0008], ["Ga", 0.4945, 0.5004, 0.0004], ["Ga", 0.6658, 0.8356, 0.995], ["Ga", 0.4966, 0.9988, 0.0015], ["Ga", 0.6619, 0.3335, 0.0017], ["Ga", 0.8288, 0.6694, 0.0033], ["Ga", 0.8365, 0.1721, 0.9985], ["N", 0.1609, 0.6678, 0.0147], ["N", 0.3284, 0.9988, 0.0143], ["N", 0.1667, 0.1684, 0.0151], ["N", 0.3312, 0.5042, 0.0154], ["N", 0.4993, 0.8332, 0.0132], ["N", 0.496, 0.3343, 0.0153], ["N", 0.6599, 0.6687, 0.0139], ["N", 0.8281, 0.0023, 0.0137], ["N", 0.6665, 0.1672, 0.0139], ["N", 0.8276, 0.5001, 0.0159], ["N", 0.9975, 0.8338, 0.0157], ["N", 0.998, 0.3374, 0.0155], ["Ga", 0.1659, 0.667, 0.0584], ["Ga", 0.3321, 0.9993, 0.0585], ["Ga", 0.1671, 0.1668, 0.0592], ["Ga", 0.3336, 0.5012, 0.0591], ["Ga", 0.5008, 0.833, 0.0578], ["Ga", 0.4996, 0.3337, 0.059], ["Ga", 0.6653, 0.6676, 0.0582], ["Ga", 0.8313, 0.9999, 0.0579], ["Ga", 0.6675, 0.1667, 0.0584], ["Ga", 0.8331, 0.4998, 0.0594], ["Ga", 0.0007, 0.8333, 0.0592], ["Ga", 0.9992, 0.3337, 0.0591], ["N", 0.0, 0.5, 0.0731], ["N", 0.1667, 0.8333, 0.0731], ["N", 0.0, 0.0, 0.0731], ["N", 0.1667, 0.3333, 0.0731], ["N", 0.3333, 0.6667, 0.0731], ["N", 0.3333, 0.1667, 0.0731], ["N", 0.5, 0.5, 0.0731], ["N", 0.6667, 0.8333, 0.0731], ["N", 0.5, 0.0, 0.0731], ["N", 0.6667, 0.3333, 0.0731], ["N", 0.8333, 0.6667, 0.0731], ["N", 0.8333, 0.1667, 0.0731], ["Ga", 0.0, 0.5, 0.1173], ["Ga", 0.1667, 0.8333, 0.1173], ["Ga", 0.0, 0.0, 0.1173], ["Ga", 0.1667, 0.3333, 0.1173], ["Ga", 0.3333, 0.6667, 0.1173], ["Ga", 0.3333, 0.1667, 0.1173], ["Ga", 0.5, 0.5, 0.1173], ["Ga", 0.6667, 0.8333, 0.1173], ["Ga", 0.5, 0.0, 0.1173], ["Ga", 0.6667, 0.3333, 0.1173], ["Ga", 0.8333, 0.6667, 0.1173], ["Ga", 0.8333, 0.1667, 0.1173], ["N", 0.1667, 0.6667, 0.1317], ["N", 0.3333, 1.0, 0.1317], ["N", 0.1667, 0.1667, 0.1317], ["N", 0.3333, 0.5, 0.1317], ["N", 0.5, 0.8333, 0.1317], ["N", 0.5, 0.3333, 0.1317], ["N", 0.6667, 0.6667, 0.1317], ["N", 0.8333, 1.0, 0.1317], ["N", 0.6667, 0.1667, 0.1317], ["N", 0.8333, 0.5, 0.1317], ["N", 0.0, 0.8333, 0.1317], ["N", 1.0, 0.3333, 0.1317], ["Ga", 0.1667, 0.6667, 0.1759], ["Ga", 0.3333, 1.0, 0.1759], ["Ga", 0.1667, 0.1667, 0.1759], ["Ga", 0.3333, 0.5, 0.1759], ["Ga", 0.5, 0.8333, 0.1759], ["Ga", 0.5, 0.3333, 0.1759], ["Ga", 0.6667, 0.6667, 0.1759], ["Ga", 0.8333, 1.0, 0.1759], ["Ga", 0.6667, 0.1667, 0.1759], ["Ga", 0.8333, 0.5, 0.1759], ["Ga", 0.0, 0.8333, 0.1759], ["Ga", 1.0, 0.3333, 0.1759], ["N", 0.0, 0.5, 0.1904], ["N", 0.1667, 0.8333, 0.1904], ["N", 0.0, 0.0, 0.1904], ["N", 0.1667, 0.3333, 0.1904], ["N", 0.3333, 0.6667, 0.1904], ["N", 0.3333, 0.1667, 0.1904], ["N", 0.5, 0.5, 0.1904], ["N", 0.6667, 0.8333, 0.1904], ["N", 0.5, 0.0, 0.1904], ["N", 0.6667, 0.3333, 0.1904], ["N", 0.8333, 0.6667, 0.1904], ["N", 0.8333, 0.1667, 0.1904], ["Ga", 0.0, 0.5, 0.2346], ["Ga", 0.1667, 0.8333, 0.2346], ["Ga", 0.0, 0.0, 0.2346], ["Ga", 0.1667, 0.3333, 0.2346], ["Ga", 0.3333, 0.6667, 0.2346], ["Ga", 0.3333, 0.1667, 0.2346], ["Ga", 0.5, 0.5, 0.2346], ["Ga", 0.6667, 0.8333, 0.2346], ["Ga", 0.5, 0.0, 0.2346], ["Ga", 0.6667, 0.3333, 0.2346], ["Ga", 0.8333, 0.6667, 0.2346], ["Ga", 0.8333, 0.1667, 0.2346], ["N", 0.1667, 0.6667, 0.249], ["N", 0.3333, 1.0, 0.249], ["N", 0.1667, 0.1667, 0.249], ["N", 0.3333, 0.5, 0.249], ["N", 0.5, 0.8333, 0.249], ["N", 0.5, 0.3333, 0.249], ["N", 0.6667, 0.6667, 0.249], ["N", 0.8333, 1.0, 0.249], ["N", 0.6667, 0.1667, 0.249], ["N", 0.8333, 0.5, 0.249], ["N", 0.0, 0.8333, 0.249], ["N", 1.0, 0.3333, 0.249], ["H", 0.3333, 1.0, 0.272], ["H", 0.1667, 0.1667, 0.272], ["H", 0.3333, 0.5, 0.272], ["H", 0.5, 0.8333, 0.272], ["H", 0.6667, 0.6667, 0.272], ["H", 0.6667, 0.1667, 0.272], ["H", 0.8333, 0.5, 0.272], ["H", 0.0, 0.8333, 0.272], ["H", 1.0, 0.3333, 0.272], ["O", 0.1323, 0.3606, 0.8519], ["O", 0.1823, 0.1714, 0.8596], ["O", 0.4095, 0.3439, 0.7882], ["Ta", 0.3069, 0.2889, 0.826], ["Ta", 0.953, 0.1409, 0.7044], ["Ta", 0.3272, 0.9601, 0.7034], ["N", 0.3091, 0.8325, 0.7967], ["N", 0.601, 0.2058, 0.7877], ["Ta", 0.805, 0.5018, 0.9412], ["Ta", 0.257, 0.0457, 0.8746], ["Zr", 0.5317, 0.8261, 0.7022], ["O", 0.6295, 0.9202, 0.8846], ["N", 0.151, 0.8303, 0.9552], ["O", 0.3835, 0.8125, 0.9025], ["N", 0.4781, 0.4477, 0.6763], ["O", 0.3422, 0.9256, 0.8521], ["O", 0.3011, 0.6732, 0.9594], ["O", 0.1722, 0.3427, 0.676], ["N", 0.486, 0.645, 0.727], ["Ta", 0.4413, 0.5154, 0.7582], ["Ta", 0.0502, 0.1871, 0.8856], ["N", 0.5631, 0.9018, 0.7606], ["N", 0.6867, 0.3471, 0.6788], ["Ta", 0.5916, 0.5058, 0.8762], ["Ta", 0.4153, 0.8101, 0.8604], ["Ta", 0.8805, 0.3656, 0.698], ["O", 0.6707, 0.8483, 0.6734], ["N", 0.6801, 0.8382, 0.9527], ["O", 0.844, 0.1676, 0.7873], ["O", 0.8772, 0.0479, 0.907], ["N", 0.7624, 0.6943, 0.8479], ["N", 0.3415, 0.1361, 0.8321], ["Ta", 0.7549, 0.1184, 0.88], ["Ta", 0.4605, 0.2165, 0.7656], ["Ta", 0.3753, 0.7675, 0.7655], ["O", 0.0042, 0.5358, 0.6741], ["O", 0.3026, 0.3756, 0.7326], ["N", 0.5726, 0.4109, 0.7401], ["Ta", 0.774, 0.5005, 0.7503], ["Ta", 0.7268, 0.8436, 0.9139], ["O", 0.5959, 0.657, 0.8968], ["O", 0.3502, 0.183, 0.9573], ["O", 0.415, 0.1121, 0.8998], ["O", 0.4694, 0.9659, 0.6763], ["N", 0.8614, 0.2194, 0.6734], ["O", 0.2786, 0.0639, 0.7747], ["O", 0.9503, 0.558, 0.7262], ["O", 0.0023, 0.9885, 0.9622], ["O", 0.26, 0.6374, 0.8549], ["Ta", 0.2278, 0.7331, 0.9293], ["N", 0.9654, 0.4909, 0.9571], ["N", 0.9225, 0.3808, 0.831], ["O", 0.9908, 0.0438, 0.6743], ["O", 0.673, 0.1707, 0.9126], ["O", 0.8356, 0.6949, 0.7412], ["O", 0.4433, 0.4643, 0.9598], ["Ta", 0.9415, 0.7524, 0.8674], ["N", 0.3675, 0.6589, 0.676], ["O", 0.0037, 0.0641, 0.7378], ["N", 0.8997, 0.1089, 0.8509], ["O", 0.1875, 0.3524, 0.9094], ["Zr", 0.6955, 0.1094, 0.7567], ["O", 0.8163, 0.651, 0.9615], ["O", 0.6521, 0.4029, 0.8473], ["Ta", 0.3184, 0.3206, 0.9355], ["O", 0.3598, 0.1483, 0.6753], ["O", 0.7935, 0.4858, 0.7907], ["O", 0.1653, 0.3376, 0.9613], ["Ta", 0.0628, 0.92, 0.9316], ["O", 0.9836, 0.6115, 0.8621], ["O", 0.8854, 0.2176, 0.9579], ["O", 0.1743, 0.8252, 0.6721], ["O", 0.4546, 0.3699, 0.9043], ["O", 0.0883, 0.906, 0.8461], ["Ta", 0.726, 0.3257, 0.8219], ["N", 0.1626, 0.1018, 0.9101], ["N", 0.6493, 0.3376, 0.958], ["O", 0.7625, 0.0466, 0.7196], ["O", 0.8707, 0.6994, 0.6751], ["O", 0.1399, 0.2403, 0.8028], ["O", 0.0562, 0.8385, 0.79], ["O", 0.7632, 0.3182, 0.7362], ["Ta", 0.2328, 0.9415, 0.809], ["O", 0.6021, 0.617, 0.7885], ["N", 0.3256, 0.8172, 0.7261], ["O", 0.9985, 0.3207, 0.7224], ["Ta", 0.9771, 0.239, 0.8188], ["O", 0.4861, 0.0156, 0.9597], ["Zr", 0.9666, 0.8887, 0.758], ["Ta", 0.0266, 0.3684, 0.9365], ["Ta", 0.3437, 0.489, 0.6945], ["O", 0.1573, 0.8599, 0.8971], ["O", 0.7486, 0.5093, 0.901], ["Ta", 0.6879, 0.7594, 0.8157], ["O", 0.6696, 0.1602, 0.8485], ["O", 0.1083, 0.8796, 0.722], ["O", 0.8318, 0.8881, 0.7919], ["O", 0.4387, 0.4526, 0.8482], ["O", 0.3359, 0.5804, 0.7798], ["N", 0.8945, 0.8091, 0.9063], ["N", 0.9422, 0.3019, 0.8947], ["Ta", 0.0124, 0.7128, 0.6981], ["Ta", 0.5274, 0.1637, 0.9354], ["N", 0.4564, 0.1317, 0.7267], ["Ta", 0.5187, 0.3112, 0.6972], ["Ta", 0.0651, 0.4874, 0.8672], ["N", 0.1135, 0.5611, 0.9087], ["O", 0.5503, 0.7994, 0.832]]}, "structure_after_r2scan": {"lattice_angstrom": [[9.567, 5.524, 0.0], [-9.567, 5.524, 0.0], [0.0, 0.0, 44.29]], "sites_fractional": [["Ga", 0.0053, 0.5026, 0.632], ["Ga", 0.1697, 0.8318, 0.6317], ["Ga", 0.0024, 0.0075, 0.634], ["Ga", 0.1687, 0.3359, 0.6326], ["Ga", 0.3414, 0.6664, 0.6336], ["Ga", 0.3376, 0.1664, 0.6335], ["Ga", 0.5022, 0.4962, 0.6336], ["Ga", 0.6743, 0.8397, 0.6339], ["Ga", 0.4987, 0.9979, 0.6334], ["Ga", 0.6725, 0.3349, 0.635], ["Ga", 0.8375, 0.6698, 0.6332], ["Ga", 0.8345, 0.1676, 0.631], ["N", 0.1731, 0.667, 0.6187], ["N", 0.3338, 0.9987, 0.6186], ["N", 0.1727, 0.1699, 0.6195], ["N", 0.3385, 0.4995, 0.6178], ["N", 0.5059, 0.8364, 0.6188], ["N", 0.5056, 0.3319, 0.6189], ["N", 0.6694, 0.6678, 0.6206], ["N", 0.8373, 0.0028, 0.6175], ["N", 0.6638, 0.1658, 0.6191], ["N", 0.8365, 0.5027, 0.6191], ["N", 0.0039, 0.8384, 0.6198], ["N", 0.0036, 0.3367, 0.6178], ["Ga", 0.1681, 0.6664, 0.5747], ["Ga", 0.3339, 0.0003, 0.5747], ["Ga", 0.1677, 0.1672, 0.5752], ["Ga", 0.3342, 0.5001, 0.5747], ["Ga", 0.5008, 0.8339, 0.5751], ["Ga", 0.5009, 0.3332, 0.5751], ["Ga", 0.6665, 0.6667, 0.5756], ["Ga", 0.8337, 0.0001, 0.5743], ["Ga", 0.6655, 0.1666, 0.575], ["Ga", 0.8331, 0.4999, 0.575], ["Ga", 0.0004, 0.8345, 0.5751], ["Ga", 0.001, 0.334, 0.5743], ["N", 0.0, 0.5, 0.5604], ["N", 0.1667, 0.8333, 0.5604], ["N", 0.0, 0.0, 0.5604], ["N", 0.1667, 0.3333, 0.5604], ["N", 0.3333, 0.6667, 0.5604], ["N", 0.3333, 0.1667, 0.5604], ["N", 0.5, 0.5, 0.5604], ["N", 0.6667, 0.8333, 0.5604], ["N", 0.5, 0.0, 0.5604], ["N", 0.6667, 0.3333, 0.5604], ["N", 0.8333, 0.6667, 0.5604], ["N", 0.8333, 0.1667, 0.5604], ["Ga", 0.0, 0.5, 0.5162], ["Ga", 0.1667, 0.8333, 0.5162], ["Ga", 0.0, 0.0, 0.5162], ["Ga", 0.1667, 0.3333, 0.5162], ["Ga", 0.3333, 0.6667, 0.5162], ["Ga", 0.3333, 0.1667, 0.5162], ["Ga", 0.5, 0.5, 0.5162], ["Ga", 0.6667, 0.8333, 0.5162], ["Ga", 0.5, 0.0, 0.5162], ["Ga", 0.6667, 0.3333, 0.5162], ["Ga", 0.8333, 0.6667, 0.5162], ["Ga", 0.8333, 0.1667, 0.5162], ["N", 0.1667, 0.6667, 0.5018], ["N", 0.3333, 1.0, 0.5018], ["N", 0.1667, 0.1667, 0.5018], ["N", 0.3333, 0.5, 0.5018], ["N", 0.5, 0.8333, 0.5018], ["N", 0.5, 0.3333, 0.5018], ["N", 0.6667, 0.6667, 0.5018], ["N", 0.8333, 1.0, 0.5018], ["N", 0.6667, 0.1667, 0.5018], ["N", 0.8333, 0.5, 0.5018], ["N", 0.0, 0.8333, 0.5018], ["N", 1.0, 0.3333, 0.5018], ["Ga", 0.1667, 0.6667, 0.4576], ["Ga", 0.3333, 1.0, 0.4576], ["Ga", 0.1667, 0.1667, 0.4576], ["Ga", 0.3333, 0.5, 0.4576], ["Ga", 0.5, 0.8333, 0.4576], ["Ga", 0.5, 0.3333, 0.4576], ["Ga", 0.6667, 0.6667, 0.4576], ["Ga", 0.8333, 1.0, 0.4576], ["Ga", 0.6667, 0.1667, 0.4576], ["Ga", 0.8333, 0.5, 0.4576], ["Ga", 0.0, 0.8333, 0.4576], ["Ga", 1.0, 0.3333, 0.4576], ["N", 0.0, 0.5, 0.4431], ["N", 0.1667, 0.8333, 0.4431], ["N", 0.0, 0.0, 0.4431], ["N", 0.1667, 0.3333, 0.4431], ["N", 0.3333, 0.6667, 0.4431], ["N", 0.3333, 0.1667, 0.4431], ["N", 0.5, 0.5, 0.4431], ["N", 0.6667, 0.8333, 0.4431], ["N", 0.5, 0.0, 0.4431], ["N", 0.6667, 0.3333, 0.4431], ["N", 0.8333, 0.6667, 0.4431], ["N", 0.8333, 0.1667, 0.4431], ["Ga", 0.0, 0.5, 0.3989], ["Ga", 0.1667, 0.8333, 0.3989], ["Ga", 0.0, 0.0, 0.3989], ["Ga", 0.1667, 0.3333, 0.3989], ["Ga", 0.3333, 0.6667, 0.3989], ["Ga", 0.3333, 0.1667, 0.3989], ["Ga", 0.5, 0.5, 0.3989], ["Ga", 0.6667, 0.8333, 0.3989], ["Ga", 0.5, 0.0, 0.3989], ["Ga", 0.6667, 0.3333, 0.3989], ["Ga", 0.8333, 0.6667, 0.3989], ["Ga", 0.8333, 0.1667, 0.3989], ["N", 0.1667, 0.6667, 0.3845], ["N", 0.3333, 1.0, 0.3845], ["N", 0.1667, 0.1667, 0.3845], ["N", 0.3333, 0.5, 0.3845], ["N", 0.5, 0.8333, 0.3845], ["N", 0.5, 0.3333, 0.3845], ["N", 0.6667, 0.6667, 0.3845], ["N", 0.8333, 1.0, 0.3845], ["N", 0.6667, 0.1667, 0.3845], ["N", 0.8333, 0.5, 0.3845], ["N", 0.0, 0.8333, 0.3845], ["N", 1.0, 0.3333, 0.3845], ["H", 0.3333, 1.0, 0.3615], ["H", 0.1667, 0.1667, 0.3615], ["H", 0.3333, 0.5, 0.3615], ["H", 0.5, 0.8333, 0.3615], ["H", 0.6667, 0.6667, 0.3615], ["H", 0.6667, 0.1667, 0.3615], ["H", 0.8333, 0.5, 0.3615], ["H", 0.0, 0.8333, 0.3615], ["H", 1.0, 0.3333, 0.3615], ["Ga", 0.9939, 0.5005, 0.0008], ["Ga", 0.1624, 0.8318, 0.9971], ["Ga", 0.9982, 0.0006, 0.0029], ["Ga", 0.1666, 0.3369, 0.0035], ["Ga", 0.3304, 0.6703, 0.9986], ["Ga", 0.3341, 0.1676, 0.0006], ["Ga", 0.4956, 0.5008, 0.0004], ["Ga", 0.6676, 0.8357, 0.9959], ["Ga", 0.4991, 0.0008, 0.0006], ["Ga", 0.6633, 0.335, 0.0013], ["Ga", 0.8305, 0.6695, 0.0032], ["Ga", 0.838, 0.1715, 0.999], ["N", 0.1632, 0.6676, 0.0139], ["N", 0.3304, 0.9992, 0.0138], ["N", 0.1687, 0.1689, 0.015], ["N", 0.3328, 0.5068, 0.015], ["N", 0.5004, 0.8346, 0.0129], ["N", 0.4971, 0.3348, 0.0153], ["N", 0.6617, 0.6682, 0.0141], ["N", 0.8307, 0.0023, 0.0141], ["N", 0.6682, 0.1684, 0.0137], ["N", 0.8289, 0.5004, 0.016], ["N", 1.0, 0.8333, 0.0155], ["N", 0.9998, 0.337, 0.0158], ["Ga", 0.1665, 0.6672, 0.058], ["Ga", 0.3323, 0.9992, 0.0582], ["Ga", 0.1675, 0.1669, 0.0591], ["Ga", 0.3338, 0.502, 0.0588], ["Ga", 0.5005, 0.833, 0.0576], ["Ga", 0.4997, 0.3337, 0.059], ["Ga", 0.6655, 0.6674, 0.0583], ["Ga", 0.8318, 0.0, 0.0581], ["Ga", 0.6673, 0.1668, 0.0582], ["Ga", 0.833, 0.4998, 0.0594], ["Ga", 0.0011, 0.8331, 0.059], ["Ga", 0.9993, 0.3338, 0.0592], ["N", 0.0, 0.5, 0.0731], ["N", 0.1667, 0.8333, 0.0731], ["N", 0.0, 0.0, 0.0731], ["N", 0.1667, 0.3333, 0.0731], ["N", 0.3333, 0.6667, 0.0731], ["N", 0.3333, 0.1667, 0.0731], ["N", 0.5, 0.5, 0.0731], ["N", 0.6667, 0.8333, 0.0731], ["N", 0.5, 0.0, 0.0731], ["N", 0.6667, 0.3333, 0.0731], ["N", 0.8333, 0.6667, 0.0731], ["N", 0.8333, 0.1667, 0.0731], ["Ga", 0.0, 0.5, 0.1173], ["Ga", 0.1667, 0.8333, 0.1173], ["Ga", 0.0, 0.0, 0.1173], ["Ga", 0.1667, 0.3333, 0.1173], ["Ga", 0.3333, 0.6667, 0.1173], ["Ga", 0.3333, 0.1667, 0.1173], ["Ga", 0.5, 0.5, 0.1173], ["Ga", 0.6667, 0.8333, 0.1173], ["Ga", 0.5, 0.0, 0.1173], ["Ga", 0.6667, 0.3333, 0.1173], ["Ga", 0.8333, 0.6667, 0.1173], ["Ga", 0.8333, 0.1667, 0.1173], ["N", 0.1667, 0.6667, 0.1317], ["N", 0.3333, 1.0, 0.1317], ["N", 0.1667, 0.1667, 0.1317], ["N", 0.3333, 0.5, 0.1317], ["N", 0.5, 0.8333, 0.1317], ["N", 0.5, 0.3333, 0.1317], ["N", 0.6667, 0.6667, 0.1317], ["N", 0.8333, 1.0, 0.1317], ["N", 0.6667, 0.1667, 0.1317], ["N", 0.8333, 0.5, 0.1317], ["N", 0.0, 0.8333, 0.1317], ["N", 1.0, 0.3333, 0.1317], ["Ga", 0.1667, 0.6667, 0.1759], ["Ga", 0.3333, 1.0, 0.1759], ["Ga", 0.1667, 0.1667, 0.1759], ["Ga", 0.3333, 0.5, 0.1759], ["Ga", 0.5, 0.8333, 0.1759], ["Ga", 0.5, 0.3333, 0.1759], ["Ga", 0.6667, 0.6667, 0.1759], ["Ga", 0.8333, 1.0, 0.1759], ["Ga", 0.6667, 0.1667, 0.1759], ["Ga", 0.8333, 0.5, 0.1759], ["Ga", 0.0, 0.8333, 0.1759], ["Ga", 1.0, 0.3333, 0.1759], ["N", 0.0, 0.5, 0.1904], ["N", 0.1667, 0.8333, 0.1904], ["N", 0.0, 0.0, 0.1904], ["N", 0.1667, 0.3333, 0.1904], ["N", 0.3333, 0.6667, 0.1904], ["N", 0.3333, 0.1667, 0.1904], ["N", 0.5, 0.5, 0.1904], ["N", 0.6667, 0.8333, 0.1904], ["N", 0.5, 0.0, 0.1904], ["N", 0.6667, 0.3333, 0.1904], ["N", 0.8333, 0.6667, 0.1904], ["N", 0.8333, 0.1667, 0.1904], ["Ga", 0.0, 0.5, 0.2346], ["Ga", 0.1667, 0.8333, 0.2346], ["Ga", 0.0, 0.0, 0.2346], ["Ga", 0.1667, 0.3333, 0.2346], ["Ga", 0.3333, 0.6667, 0.2346], ["Ga", 0.3333, 0.1667, 0.2346], ["Ga", 0.5, 0.5, 0.2346], ["Ga", 0.6667, 0.8333, 0.2346], ["Ga", 0.5, 0.0, 0.2346], ["Ga", 0.6667, 0.3333, 0.2346], ["Ga", 0.8333, 0.6667, 0.2346], ["Ga", 0.8333, 0.1667, 0.2346], ["N", 0.1667, 0.6667, 0.249], ["N", 0.3333, 1.0, 0.249], ["N", 0.1667, 0.1667, 0.249], ["N", 0.3333, 0.5, 0.249], ["N", 0.5, 0.8333, 0.249], ["N", 0.5, 0.3333, 0.249], ["N", 0.6667, 0.6667, 0.249], ["N", 0.8333, 1.0, 0.249], ["N", 0.6667, 0.1667, 0.249], ["N", 0.8333, 0.5, 0.249], ["N", 0.0, 0.8333, 0.249], ["N", 1.0, 0.3333, 0.249], ["H", 0.3333, 1.0, 0.272], ["H", 0.1667, 0.1667, 0.272], ["H", 0.3333, 0.5, 0.272], ["H", 0.5, 0.8333, 0.272], ["H", 0.6667, 0.6667, 0.272], ["H", 0.6667, 0.1667, 0.272], ["H", 0.8333, 0.5, 0.272], ["H", 0.0, 0.8333, 0.272], ["H", 1.0, 0.3333, 0.272], ["O", 0.1252, 0.3545, 0.8531], ["O", 0.1837, 0.1712, 0.8597], ["O", 0.4042, 0.3415, 0.7874], ["Ta", 0.3056, 0.2878, 0.826], ["Ta", 0.8928, 0.0832, 0.7021], ["Ta", 0.3277, 0.9599, 0.7051], ["N", 0.3273, 0.8204, 0.8035], ["N", 0.5896, 0.1905, 0.7877], ["Ta", 0.8101, 0.5041, 0.9404], ["Ta", 0.2599, 0.0468, 0.8742], ["Zr", 0.5288, 0.8289, 0.6997], ["O", 0.6448, 0.9318, 0.8914], ["N", 0.159, 0.8315, 0.954], ["O", 0.374, 0.796, 0.8929], ["N", 0.4799, 0.4512, 0.6763], ["O", 0.3217, 0.9244, 0.8519], ["O", 0.3129, 0.6883, 0.957], ["O", 0.181, 0.3697, 0.6736], ["N", 0.4828, 0.659, 0.7294], ["Ta", 0.4538, 0.5203, 0.7581], ["Ta", 0.0531, 0.1834, 0.887], ["N", 0.5862, 0.8931, 0.7745], ["N", 0.6855, 0.3426, 0.6794], ["Ta", 0.5966, 0.5099, 0.876], ["Ta", 0.3853, 0.7901, 0.8495], ["Ta", 0.8711, 0.3454, 0.6978], ["O", 0.7023, 0.8793, 0.6747], ["N", 0.6833, 0.8361, 0.9542], ["O", 0.8468, 0.1761, 0.789], ["O", 0.8919, 0.0481, 0.9095], ["N", 0.7573, 0.6912, 0.8471], ["N", 0.3418, 0.1366, 0.8308], ["Ta", 0.7563, 0.1186, 0.881], ["Ta", 0.4521, 0.2112, 0.7669], ["Ta", 0.4019, 0.7684, 0.7684], ["O", 0.9951, 0.5184, 0.6745], ["O", 0.3159, 0.3815, 0.7318], ["N", 0.5781, 0.4118, 0.7406], ["Ta", 0.7765, 0.4839, 0.7509], ["Ta", 0.7316, 0.8437, 0.9154], ["O", 0.6014, 0.6559, 0.8983], ["O", 0.3551, 0.1855, 0.9572], ["O", 0.4182, 0.1124, 0.8988], ["O", 0.4623, 0.9623, 0.6758], ["N", 0.8421, 0.1997, 0.672], ["O", 0.2714, 0.0475, 0.7751], ["O", 0.9552, 0.5378, 0.7268], ["O", 0.0074, 0.9853, 0.9625], ["O", 0.2338, 0.6136, 0.849], ["Ta", 0.2386, 0.7411, 0.9253], ["N", 0.961, 0.4828, 0.9579], ["N", 0.9122, 0.3693, 0.8344], ["O", 0.0005, 0.0511, 0.6738], ["O", 0.6789, 0.1896, 0.9115], ["O", 0.858, 0.6859, 0.7392], ["O", 0.4455, 0.4671, 0.9599], ["Ta", 0.9388, 0.7518, 0.8662], ["N", 0.3808, 0.6649, 0.6747], ["O", 0.9509, 0.0119, 0.7355], ["N", 0.898, 0.1006, 0.8524], ["O", 0.1926, 0.3533, 0.9093], ["Zr", 0.6904, 0.0977, 0.7611], ["O", 0.8243, 0.6521, 0.9614], ["O", 0.6493, 0.3936, 0.8474], ["Ta", 0.3232, 0.3236, 0.9353], ["O", 0.3632, 0.1504, 0.6749], ["O", 0.7944, 0.468, 0.7914], ["O", 0.1685, 0.339, 0.9615], ["Ta", 0.0664, 0.9187, 0.9313], ["O", 0.9815, 0.6103, 0.8623], ["O", 0.8879, 0.2148, 0.9586], ["O", 0.1701, 0.812, 0.6742], ["O", 0.4611, 0.3697, 0.9049], ["O", 0.0847, 0.9066, 0.8454], ["Ta", 0.7171, 0.3093, 0.8231], ["N", 0.1691, 0.1028, 0.9107], ["N", 0.6514, 0.3462, 0.9579], ["O", 0.7031, 0.0214, 0.7201], ["O", 0.8707, 0.6889, 0.6755], ["O", 0.1368, 0.2359, 0.8034], ["O", 0.0639, 0.8105, 0.7912], ["O", 0.757, 0.3054, 0.7366], ["Ta", 0.2359, 0.9298, 0.8103], ["O", 0.6164, 0.6158, 0.7875], ["N", 0.3682, 0.8475, 0.7305], ["O", 0.9633, 0.2629, 0.7219], ["Ta", 0.9774, 0.2343, 0.8211], ["O", 0.4966, 0.0259, 0.9587], ["Zr", 0.9788, 0.8747, 0.7591], ["Ta", 0.0281, 0.3664, 0.9372], ["Ta", 0.3443, 0.4904, 0.6942], ["O", 0.1612, 0.8599, 0.897], ["O", 0.7509, 0.5088, 0.9], ["Ta", 0.6906, 0.7627, 0.8141], ["O", 0.6578, 0.1403, 0.8484], ["O", 0.1193, 0.871, 0.7234], ["O", 0.8541, 0.883, 0.7942], ["O", 0.4403, 0.4498, 0.8486], ["O", 0.3499, 0.578, 0.7826], ["N", 0.8987, 0.8059, 0.9056], ["N", 0.9439, 0.2975, 0.8962], ["Ta", 0.0055, 0.6971, 0.7], ["Ta", 0.5304, 0.173, 0.9347], ["N", 0.443, 0.1394, 0.7266], ["Ta", 0.518, 0.313, 0.6975], ["Ta", 0.0535, 0.4796, 0.8679], ["N", 0.1112, 0.5612, 0.9095], ["O", 0.5509, 0.7891, 0.8358]]}, "definitions": "The barrier for holes is the channel's valence edge less the insulator's, and that for electrons is the insulator's conduction edge less the channel's. By our own rule, the glass's valence edge passes over one filled level for every 20 anions, which in oxides usually puts it 0.2 to 0.7 eV under the highest, and with nitrogen can put it further. Its conduction edge passes over up to as many empty levels that are spread over fewer than ten atoms.", "run_times": ["r²SCAN and HSE06 on the channel's crystal (4 atoms): 11 s on 16 vCPUs (Intel Xeon).", "melt, quench and vibrations of the glass with PET-MAD, 6 runs (97 atoms): 1,882 to 1,998 s each on 4 vCPUs (AMD EPYC).", "r²SCAN relaxation of the glass in the DFT code, 6 runs (97 atoms): 167 to 480 s each on 16 vCPUs (AMD EPYC).", "levels of the glass in the DFT code, once with HSE06 and twice with dielectric-dependent PBE0, 6 runs (97 atoms): 187 to 452 s each on 16 vCPUs (AMD EPYC, Intel Xeon).", "melt and quench of the insulator on the channel with PET-MAD, 10 runs (276 atoms): 668 to 2,057 s each on 16 vCPUs (AMD EPYC, Intel Xeon).", "r²SCAN relaxation of the stack in the DFT code, 10 runs (366 atoms): 450 to 1,135 s each on 16 vCPUs (AMD EPYC, Intel Xeon)."]}